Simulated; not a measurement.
{"conductor": "Ir (fcc)", "boundary": "Σ7 (321)[-111] symmetric tilt boundary", "disorientation_deg": 38.2, "guest": "Ru", "series": ["The resistance that guests add to the Σ7 (321)[-111] symmetric tilt boundary of Ir (fcc)", "The resistance that Ru adds to conductors' grain boundaries"], "method": "Landauer transmission at zero bias between two semi-infinite perfect crystals, from plane-wave PAW DFT in our DFT code, in r²SCAN, PBEsol, LAK (the meta-GGA of Lebeda, Aschebrock and Kümmel) and PBEsol+SOC (with spin–orbit coupling), all on one structure. The junction's potential comes from a slab of 94 atoms, with about 15 Å or more of each crystal, k-points that span 38 Å or more, a Gaussian smearing of 0.1 eV and no search for lower electronic states. Each crystal's potential comes from a bulk run of its own. The plane waves fade out smoothly around 570 eV in r²SCAN, 360 eV in PBEsol, 570 eV in LAK and 360 eV in PBEsol+SOC. The conductance per area, G, is averaged over the electrons' energies at 300 K, with the atoms at rest, and is summed over 671 inequivalent k-points in r²SCAN, which the program refined. With G₁ and G₂ the perfect crystals' ballistic conductances, the specific resistance is 1/G − (1/G₁ + 1/G₂)/2, a formula that takes the arriving electrons' directions to be randomised. 1 fΩ m² is 10⁻¹⁵ Ω m². Those sizes and methods are of the cell with 3.62 guests per nm². The clean boundary has the same cutoffs, in its own repeat.", "structure_found_by": "The clean boundary is flat, ordered and at 0 K. 1,725 trials on interatomic potentials, ranked by the learned potential PET-MAD, proposed its forms. r²SCAN relaxed the best in a periodic bicrystal, whose boundaries are about 13 Å apart, and this is the lowest that ended soundly, or the simplest that ties with it. It was then set between two perfect crystals at r²SCAN's lattice, which were held at the offset of that bicrystal's grains, and r²SCAN relaxed the 19 Å between them again, in a slab with about 7 Å or more of each. At 1.21 guests per nm², a learned potential proposed the guest's sites, r²SCAN relaxed 6 of them, and the lowest sound one was taken. Each denser cell starts from that site in a smaller repeat, with no new search, so it needn't be the lowest form at its coverage, and whether it would form wasn't calculated. Every cell was relaxed as a bicrystal with guests at one of its two boundaries, whose grains could part and slide, and then between perfect crystals as the clean one was. The guests are an ordered array, and not a random one. The dilute guest had no moment over 0.1 μB, so no cell has spin.", "tests": "On 15 ordered grain boundaries in 11 conductors, 25 Å of each crystal in the slab changed the resistance by at most 0.5%. Relaxing a region about 10 Å thicker around each of those boundaries changed its resistance by at most 2%. As a second code, SIESTA with TBtrans repeated 200 of our smaller ordered boundaries in PBEsol, on the same structures and by the same formula. Of those, 95 had a guest, and 183 were drawn at random. It gave no result on 2 more. Our DFT code's whole resistance differed from SIESTA's by a median 1.3%, and by at most 20%. In seven null tests, in which the guest was the host's own atom in a shaken supercell, the resistance came within 1.5% of the clean boundary's, and our margin for a real change is twice that. Without the refined run, what the guests add in the main method moved by a median 0.2% of the clean boundary's resistance, and by at most 3%, in 51 cells of 19 cases. A null test at copper's coherent twin was then 3.6% off, so without that run the margin is 7% at a boundary that reflects under a tenth.", "lab_check": "We found no usable measurement of what a known amount of an impurity adds to a boundary's resistance. On elemental metals' clean boundaries this method missed its lab check, as in earlier studies, since real polycrystals resisted up to several times as much.", "the_dilute_site": {"about": "In r²SCAN, PBEsol and RPBE, on r²SCAN's structures, scaled to each method's lattice, at a fixed length and at 0 K. A negative energy favours the boundary over the guest's lowest site in the bulk. In 20 tests, twice the area moved such an energy by about 0.04 eV on average (3 to 6% of the mean size), and by 0.2 eV at most. The lab check above isn't of these energies.", "sort": "in place of Ir", "distance_from_the_boundary's_plane_A": 2.96, "segregation_energy_eV": {"r²SCAN": -0.03, "PBEsol": -0.03, "RPBE": -0.03}}, "by_coverage": [{"guests_per_nm2": 1.21, "guests'_spacing_along_their_rows_and_between_those_A": [8.6, 9.6], "doubts": ["Some of these results are doubtful; see the notes after them."], "results": {"r²SCAN": {"specific_resistance_fOhm_m2": 0.779, "conductance_per_fOhm_m2": 0.7824, "perfect_crystal's_ballistic_conductance_per_fOhm_m2": 2.0, "percent_of_channels_reflected": 60.9, "program's_estimate_of_the_k_sum's_error_in_the_conductance_percent": 0.9}, "PBEsol": {"specific_resistance_fOhm_m2": 0.746, "conductance_per_fOhm_m2": 0.8057, "perfect_crystal's_ballistic_conductance_per_fOhm_m2": 2.02, "percent_of_channels_reflected": 60.1, "program's_estimate_of_the_k_sum's_error_in_the_conductance_percent": 1.0}, "LAK": {"specific_resistance_fOhm_m2": 0.843, "conductance_per_fOhm_m2": 0.7407, "perfect_crystal's_ballistic_conductance_per_fOhm_m2": 1.97, "percent_of_channels_reflected": 62.4, "program's_estimate_of_the_k_sum's_error_in_the_conductance_percent": 0.9}, "PBEsol+SOC": {"specific_resistance_fOhm_m2": 0.761, "conductance_per_fOhm_m2": 0.7787, "perfect_crystal's_ballistic_conductance_per_fOhm_m2": 1.91, "percent_of_channels_reflected": 59.3, "program's_estimate_of_the_k_sum's_error_in_the_conductance_percent": 1.0}}, "clean_boundary's_specific_resistance_fOhm_m2": {"r²SCAN": 0.755, "PBEsol": 0.724, "LAK": 0.816, "PBEsol+SOC": 0.743}, "added_resistance_fOhm_m2": {"r²SCAN": 0.024, "PBEsol": 0.022, "LAK": 0.027, "PBEsol+SOC": 0.018}, "added_as_percent_of_the_clean": {"r²SCAN": 3, "PBEsol": 3, "LAK": 3, "PBEsol+SOC": 2}, "agreement": "The change is within our margin of 3% in some of the methods.", "in_r²SCAN": {"guest's_neighbours_within_1.25_times_its_shortest_bonds_A": {"Ir": [2.59, 2.62, 2.68, 2.69, 2.7, 2.7, 2.71, 2.72, 2.72, 2.72, 2.73, 2.73]}, "widening_over_the_clean_boundary_A": -0.01, "grains'_slide_from_the_start_A": 0.0, "largest_change_in_a_distance_under_3.5_A_from_the_start_A": 0.01, "guest's_Bader_charge_e": 0.38}, "notes_on_the_results": {"doubts": ["In r²SCAN and PBEsol and LAK and PBEsol+SOC this cell or the clean one lacks the second, refined self-consistent run, so their difference is less sure."]}}, {"guests_per_nm2": 3.62, "guests'_spacing_along_their_rows_and_between_those_A": [4.7, 5.9], "doubts": ["Some of these results are doubtful; see the notes after them."], "results": {"r²SCAN": {"specific_resistance_fOhm_m2": 0.819, "conductance_per_fOhm_m2": 0.7588, "perfect_crystal's_ballistic_conductance_per_fOhm_m2": 2.0, "percent_of_channels_reflected": 62.1, "program's_estimate_of_the_k_sum's_error_in_the_conductance_percent": 0.9}, "PBEsol": {"specific_resistance_fOhm_m2": 0.785, "conductance_per_fOhm_m2": 0.7806, "perfect_crystal's_ballistic_conductance_per_fOhm_m2": 2.02, "percent_of_channels_reflected": 61.3, "program's_estimate_of_the_k_sum's_error_in_the_conductance_percent": 0.9}, "LAK": {"specific_resistance_fOhm_m2": 0.883, "conductance_per_fOhm_m2": 0.7198, "perfect_crystal's_ballistic_conductance_per_fOhm_m2": 1.97, "percent_of_channels_reflected": 63.5, "program's_estimate_of_the_k_sum's_error_in_the_conductance_percent": 0.9}, "PBEsol+SOC": {"specific_resistance_fOhm_m2": 0.8, "conductance_per_fOhm_m2": 0.7557, "perfect_crystal's_ballistic_conductance_per_fOhm_m2": 1.91, "percent_of_channels_reflected": 60.5, "program's_estimate_of_the_k_sum's_error_in_the_conductance_percent": 1.0}}, "clean_boundary's_specific_resistance_fOhm_m2": {"r²SCAN": 0.755, "PBEsol": 0.724, "LAK": 0.816, "PBEsol+SOC": 0.743}, "added_resistance_fOhm_m2": {"r²SCAN": 0.064, "PBEsol": 0.062, "LAK": 0.066, "PBEsol+SOC": 0.057}, "added_as_percent_of_the_clean": {"r²SCAN": 8, "PBEsol": 9, "LAK": 8, "PBEsol+SOC": 8}, "agreement": "All 4 methods with a value have it raise the resistance, by 8% to 9%.", "in_r²SCAN": {"guest's_neighbours_within_1.25_times_its_shortest_bonds_A": {"Ir": [2.59, 2.61, 2.69, 2.69, 2.7, 2.71, 2.72, 2.72, 2.72, 2.72, 2.72, 2.73]}, "widening_over_the_clean_boundary_A": -0.02, "grains'_slide_from_the_start_A": 0.02, "largest_change_in_a_distance_under_3.5_A_from_the_start_A": 0.03, "guest's_Bader_charge_e": 0.38}, "notes_on_the_results": {"doubts": ["In r²SCAN and PBEsol and LAK and PBEsol+SOC this cell or the clean one lacks the second, refined self-consistent run, so their difference is less sure."]}}], "the_boundary": {"about": "In r²SCAN, for the clean boundary in the periodic bicrystal. A bond joins atoms within 3.28 Å. An atom is disturbed if its neighbours lie, as a root mean square, over a tenth of the shortest bond from their places in either grain.", "lattice_constants_A": [3.845, 3.845, 3.845], "energy_J_m2": 1.521, "excess_volume_A3_per_A2": 0.28, "repeat's_area_A2": 27.7, "the_boundary's_plane_is": "a glide plane", "disturbed_atoms_per_nm2": 36.2, "net_bonds_missing_per_nm2": 28.9, "shortest_distances_A": {"bicrystal": {"Ir–Ir": 2.52}, "bulk": {"Ir–Ir": 2.72}}}, "structure_at_3.62_guests_per_nm2": {"guest's_place_among_the_atoms_between_counted_from_0": 12, "repeat_in_the_plane_A": [[4.4398, 4.1531, 0.0], [-2.2199, 4.1531, 0.0]], "lower_crystal": {"fills_the_heights_below_A": 3.23, "vectors_A": [[-2.2199, 4.1531, 0.0], [-4.4398, -4.1531, 0.0], [0.0, -2.6698, 0.5138]], "atoms_A": [["Ir", -0.554, 5.489, 6.056]]}, "atoms_between_A": [["Ir", 1.669, 2.234, 3.484], ["Ir", -0.562, 3.711, 4.008], ["Ir", -0.555, 1.045, 4.506], ["Ir", 1.665, 6.674, 5.039], ["Ir", 1.661, 4.003, 5.542], ["Ir", -0.56, 5.492, 6.05], ["Ir", -0.555, 2.824, 6.58], ["Ir", 3.884, 4.307, 7.082], ["Ir", 1.665, 5.794, 7.593], ["Ir", 1.675, 3.117, 8.114], ["Ir", -0.561, 4.594, 8.627], ["Ir", -0.548, 1.931, 9.149], ["Ru", 1.678, 7.58, 9.653], ["Ir", 1.668, 4.9, 10.124], ["Ir", 1.702, 2.229, 10.653], ["Ir", -0.541, 3.777, 11.186], ["Ir", 3.745, 5.005, 11.728], ["Ir", 1.724, 6.66, 12.07], ["Ir", 0.6, 2.508, 13.129], ["Ir", 0.419, 5.021, 13.482], ["Ir", 2.782, 3.764, 14.005], ["Ir", 2.795, 6.372, 14.558], ["Ir", 0.533, 0.734, 15.075], ["Ir", 0.548, 3.414, 15.572], ["Ir", 0.553, 6.081, 16.074], ["Ir", 2.756, 4.586, 16.591], ["Ir", 2.764, 7.262, 17.111], ["Ir", 0.537, 1.627, 17.632], ["Ir", 0.538, 4.301, 18.146], ["Ir", 2.765, 2.817, 18.64], ["Ir", 2.754, 5.484, 19.172], ["Ir", -1.684, 3.999, 19.678], ["Ir", 0.539, 2.514, 20.183], ["Ir", 0.539, 5.19, 20.713], ["Ir", 2.753, 3.704, 21.214], ["Ir", 2.762, 6.378, 21.737]], "upper_crystal": {"fills_the_heights_above_A": 21.991, "vectors_A": [[2.2199, -4.1531, 0.0], [4.4398, 4.1531, 0.0], [0.0, 2.6698, 0.5138]], "atoms_A": [["Ir", 2.761, 5.482, 19.165]]}}, "notes_on_the_results": {"doubts": ["In r²SCAN the guest hardly binds to this boundary, if at all, so it wouldn't gather there. Its site lies 3.0 Å from the plane, inside a grain."]}, "run_times": ["r²SCAN relaxation between two leads, in our DFT code (64 atoms): 19 s on one H200.", "r²SCAN relaxation of a bicrystal and its third vector, in our DFT code, 2 runs (144 atoms): 160 to 248 s each on 32 vCPUs (AMD EPYC, AMD EPYC 9755).", "r²SCAN relaxation between two leads, in our DFT code, 2 runs (64 to 192 atoms): 148 to 960 s each on 32 vCPUs (AMD EPYC, Intel Xeon).", "r²SCAN transmission in our DFT code, in which at least one calculation stopped for want of memory: 797 s on 32 vCPUs (AMD EPYC).", "r²SCAN transmission in our DFT code (282 atoms): 580 s on one H100.", "PBEsol transmission in our DFT code, 3 runs (94 to 282 atoms): 808 to 3,640 s each on 32 vCPUs (AMD EPYC, Intel Xeon).", "LAK transmission in our DFT code, in which at least one calculation stopped for want of memory: 714 s on 32 vCPUs (AMD EPYC 9755).", "LAK transmission in our DFT code (282 atoms): 579 s on one H100.", "PBEsol+SOC transmission in our DFT code, 3 runs (94 to 282 atoms): 231 to 3,317 s each on one H100.", "r²SCAN transmission in our DFT code, 2 runs (94 atoms): 930 to 1,528 s each on 32 vCPUs (AMD EPYC, AMD EPYC 9755).", "LAK transmission in our DFT code, 2 runs (94 atoms): 661 to 1,554 s each on 32 vCPUs (AMD EPYC, Intel Xeon).", "r²SCAN relaxation of a bicrystal and its third vector, in our DFT code, 2 runs (48 atoms): 71 to 125 s each on 16 vCPUs (Intel Xeon, Intel Xeon 6975P-C)."]}